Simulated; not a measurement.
{"formula": "YMg2Pd3", "space_group": "P4/mmm", "property": "plasma frequency and Fermi velocity", "method": {"name": "r²SCAN", "program": "The DFT code and BoltzTraP2 26.3.1", "known_error": "In our tests on 28 metals, its plasma frequencies missed the measured ones by 13% in the median and were mostly too high, most of all in the magnets Fe and FeSn, at 1.7 and 2.6 times the measured."}, "notes": ["BoltzTraP2 interpolated the bands from 2940 irreducible k-points. The sums over the Fermi surface are at 300 K, without spin–orbit coupling. The plasma frequency is Drude's, unscreened. All electrons are taken to have one mean free path λ, which isn't calculated. Correlations that make electrons heavier are left out."], "structure": {"cell": {"a": 3.311, "c": 9.694}, "sites": [["Y", "1a", 0, 0, 0], ["Mg", "2g", 0, 0, 0.3455], ["Pd", "1d", 0.5, 0.5, 0.5], ["Pd", "2h", 0.5, 0.5, 0.1885]], "relaxed_in": "r²SCAN", "starting_structure": "a calculated one from the Alexandria database"}, "values": {"plasma_frequency_eV": 6.13, "rms_fermi_velocity_1e5_m_per_s": 7.72, "resistivity_times_mean_free_path_1e-16_ohm_m2": 10.7, "lowest_plasma_frequency_eV": 5.92, "highest_plasma_frequency_eV": 6.53, "resistivity_times_mean_free_path_along_best_axis_1e-16_ohm_m2": 9.3, "resistivity_times_mean_free_path_along_worst_axis_1e-16_ohm_m2": 11.6}, "ground_state": {"method": "r²SCAN", "program": "dft", "energy_above_hull_meV_per_atom": 43, "magnetic_order": "none"}, "notes_on_the_results": {"notes": ["The plasma frequency is 5.92 eV in the ab plane and 6.53 along c, with a root mean square of 6.13. On their own k-mesh, these sums have 0.43 states per eV and atom at the Fermi level.", "The resistivity times λ is 11.6 × 10⁻¹⁶ Ω m² in the ab plane and 9.30 along c, with a harmonic mean of 10.7."]}, "run_times": {"this_property": ["r²SCAN single point with band energies, 6 runs (6 atoms, 392 k-points): from 10 s (bands at 84 k-points) to 24 s (bands at 320 k-points) on 4 vCPUs (AMD EPYC), summing to 1.8 min.", "r²SCAN single point with band energies, 4 runs (6 atoms, 392 k-points): from 10 s (bands at 462 k-points) to 21 s (bands at 1,470 k-points) on 16 vCPUs (AMD EPYC), summing to 59 s.", "BoltzTraP2, band interpolation and Boltzmann transport, 5 runs (6 atoms, 5 bands): from 11 s (84 irreducible k-points) to 67 s (2,940 irreducible k-points) on 4 vCPUs (Intel Xeon), summing to 2.0 min.", "Together these used 31 vCPU-minutes."]}}